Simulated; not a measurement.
{"formula": "V5WRu2", "space_group": "I4/mmm", "property": "electric field gradients and quadrupole couplings", "method": {"name": "r²SCAN", "program": "dft", "known_error": "In our tests on 74 crystals, 83 quadrupole couplings of various elements lay typically 10% from the measured ones, and within 25% four times in five, though small ones can be far off."}, "notes": ["The gradients are for atoms at rest. Vzz is the tensor's principal value of largest size. A coupling is the size of eQVzz/h, for the isotope's tabulated quadrupole moment Q (Stone, IAEA, INDC(NDS)-0833, 2021). A site's number counts its element's sites in the structure's order.", "Spin–orbit coupling is left out, which can move the gradients at and beside W. In our tests it moved some heavy elements' by next to nothing, and Bi's in Bi₂Se₃ by over half.", "We haven't compared a gradient at W with measurement, so the known error doesn't cover it."], "caution": "Some of these results are doubtful; see the notes after them.", "values": {"sites": {"V1": {"Vzz_1e21_V_per_m2": 2.66, "asymmetry": 0.0, "Vzz_axis": "along c", "isotope": "51V", "quadrupole_coupling_size_MHz": 3.34, "highest_NQR_line_MHz": 0.716}, "V2": {"Vzz_1e21_V_per_m2": 0.44, "asymmetry": 0.67, "Vzz_axis": "at right angles to c", "isotope": "51V", "quadrupole_coupling_size_MHz": 0.553, "highest_NQR_line_MHz": 0.113}, "W": {"Vzz_1e21_V_per_m2": 14.9, "asymmetry": 0.0}, "Ru": {"Vzz_1e21_V_per_m2": -4.03, "asymmetry": 0.0, "isotope": "101Ru", "quadrupole_coupling_size_MHz": 44.8, "highest_NQR_line_MHz": 13.5}}}, "structure": {"cell": {"a": 4.233, "c": 12.091}, "sites": [["V", "2a", 0, 0, 0], ["V", "8g", 0, 0.5, 0.1246], ["W", "2b", 0, 0, 0.5], ["Ru", "4e", 0, 0, 0.2491]], "relaxed_in": "r²SCAN", "starting_structure": "a calculated one from the Alexandria database"}, "ground_state": {"method": "r²SCAN", "program": "dft", "energy_above_hull_meV_per_atom": 17, "magnetic_order": "none"}, "notes_on_the_results": {"notes": ["At V2, a coarser mesh of k-points changes the gradient by 5%.", "By Löwdin's projections, V1's d orbitals hold 3.98 electrons, and dxy + dx²−y² − (dxz + dyz)/2 − dz² is +0.01, with z along the axis of Vzz; V2's d orbitals hold 3.90 electrons, and dxy + dx²−y² − (dxz + dyz)/2 − dz² is −0.01, with z along the axis of Vzz. These counts move charge from anions to cations, so they compare only between sites with like neighbours, and to about 0.03 electron. A positive imbalance makes Vzz more positive, but uneven p orbitals, which aren't counted, often outweigh it.", "At W and Ru, a coarser mesh of k-points may change the gradient by up to a quarter, or by 0.04 × 10²¹ V/m² where it is small."]}, "run_times": {"this_property": ["r²SCAN single point with electric field gradients (8 atoms, 4,000 k-points): 17 s on 16 vCPUs (AMD EPYC).", "r²SCAN single point with electric field gradients (8 atoms, 1,728 k-points): 25 s on 4 vCPUs (AMD EPYC).", "r²SCAN single point (8 atoms, 800 k-points): 20 s on 4 vCPUs (AMD EPYC).", "Together these used 7.5 vCPU-minutes."]}}